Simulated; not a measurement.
{"formula": "NiMnV4O12", "space_group": "C2", "property": "effective masses", "method": {"name": "r²SCAN+U without spin–orbit coupling or phonons, as the bare bands' conductivity masses, averaged over each edge's carriers at 300 K", "program": "The DFT code and BoltzTraP2 26.3.1"}, "notes": ["A carrier's mass is the harmonic mean over directions.", "The distance to the next band is the least at one k-point, among the states within 0.1 eV of the edge.", "A density-of-states mass is that of one band with both spins which would hold as many carriers.", "The moments are held in their order, which a real crystal may have lost at 300 K. Another order, even of nearly the same energy, can halve or double a heavy mass.", "These masses can depend strongly on the U, and with the same U two codes differed by a quarter in one of our tests. Real carriers in such a crystal may hop as small polarons, which are left out.", "Coordinates of k are in the reciprocal axes of the conventional cell.", "The remaining notes are on the crystal's structure and ground state.", "In our tests on oxides, the gap in r²SCAN with a U missed measured ones by 0.5 eV on average, and was about as often too wide as too narrow.", "r²SCAN+U can choose the wrong magnetic order, or give one to a crystal that really has none."], "caution": "Some of these results are doubtful; see the notes after them.", "values": {"electron_mass_mₑ": 5.9, "electron_masses_by_direction_mₑ": {"at 17° from [10−1]": 3.3, "at 15° from [101]": 9.0, "along b": 10}, "electron_density_of_states_mass_mₑ": 5.3, "effective_density_of_conduction_states_at_300_K_per_cm3": 3.1e+20, "conduction_bottom_at": "near k = (0.77, 0.01, −0.3)", "distance_to_the_next_conduction_band_of_its_spin_eV": 0.0, "distance_to_the_conduction_bottom_of_the_other_spin_eV": 0.06, "hole_mass_mₑ": 27, "hole_masses_by_direction_mₑ": {"at 15° from c": 17, "along b": 32, "at 15° from the normal to the bc plane": 44}, "hole_density_of_states_mass_mₑ": 12, "effective_density_of_valence_states_at_300_K_per_cm3": 1.1e+21, "valence_top_at": "near k = (0.38, 0, −0.38)", "distance_to_the_next_valence_band_of_its_spin_eV": 0.09, "distance_to_the_valence_top_of_the_other_spin_eV": 1.29}, "structure": {"cell": {"a": 10.02, "b": 8.99, "c": 5.796, "beta": 110.91}, "sites": [["Ni", "2a", 0, -0.001, 0], ["Mn", "2b", 0, 0.828, 0.5], ["V", "4c", 0.2011, 0.3229, 0.9902], ["V", "4c", 0.2045, 0.5039, 0.4973], ["O", "4c", 0.1155, 0.9921, 0.3778], ["O", "4c", 0.1188, 0.8334, 0.9024], ["O", "4c", 0.1359, 0.4074, 0.696], ["O", "4c", 0.143, 0.423, 0.2], ["O", "4c", 0.1433, 0.1503, 0.9696], ["O", "4c", 0.1523, 0.6783, 0.4775]], "relaxed_in": "r²SCAN+U (U = 2.4 eV on Ni, 1.7 eV on Mn and 1 eV on V)", "starting_structure": "a calculated one from the Materials Project"}, "ground_state": {"method": "r²SCAN+U", "program": "dft", "energy_above_hull_meV_per_atom": 1, "magnetic_order": "ferromagnetic"}, "notes_on_the_results": {"on_the_method": {"known_error": "We have no test on magnets or on bands as narrow as its electrons' and holes', whose masses depend strongly on the functional and the U, and whose real carriers often hop as small polarons."}}, "run_times": {"this_property": ["r²SCAN+U single point with band energies, 6 runs (18 atoms, 224 k-points, spin-polarised): from 29 s (bands at 2 k-points) to 98 s (bands at 320 k-points) on 16 vCPUs (AMD EPYC), summing to 6.3 min.", "BoltzTraP2, band interpolation and Boltzmann transport (18 atoms, 10 bands, 336 irreducible k-points): 9 s on 4 vCPUs (Intel Xeon).", "Together these used 1.7 vCPU-hours."]}}